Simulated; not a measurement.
{"formula": "CuHgSeBr", "space_group": "Pmma", "property": "doping limits", "method": {"name": "r²SCAN+rVV10 supercells of the charged native defects, at one k-point, corrected for their size, and set against HSE06's band edges", "program": "VASP 6.6.1, with our DFT code for the band edges and the permittivity, and pydefect 0.10.1 for the correction", "known_error": "Where two crystals' limits differed by 0.75 eV or more, the one with the lower value had reached the higher measured carrier density in 26 of 26 p-type pairs, mostly against three oxides, and 36 of 47 n-type ones, and in wide gaps the limits can be too hopeful by 0.7 eV or more."}, "notes": ["The limits are from vacancies of Cu, Hg, Se and Br; interstitial Cu, Hg, Se and Br; the antisites Br on Se, Br on Cu, Br on Hg, Se on Cu, Se on Hg, Cu on Br, Cu on Se, Hg on Br, Hg on Se, Hg on Cu, Se on Br and Cu on Hg. Net charges are in brackets, with any spin. With its electrons paired, each is taken at its usual charges, or, if it has none, at growing charges of both signs, up to one that is too great for it, and beyond 4 only as far as its ions' full charges lead. Unpaired electrons are tried where one of those states has a level for them. A listed state needn't be the defect's stable one anywhere in the gap, and at a high charge may include carriers that the host traps beside it. The supercell has 48 atoms, and its images lie 9.6 Å apart. There, at one mean-value k-point, away from Γ, VASP relaxed 122 defect structures with PBEsol, and then, with r²SCAN+rVV10, each defect's best at each charge that it held. A relaxation stops, often at its first step in the second functional, once it is predicted to gain under 4 meV more in the first or 8 meV in the second, and that gain is counted. One that runs out of steps may have up to 50 meV left. The size correction (after Kumagai and Oba) uses a static permittivity of 9.1 to 13.5 by axis.", "A limit is the Fermi level at which the first of these native defects costs nothing, and says nothing of whether a dopant dissolves or is shallow. The growth may be as rich in Br as the element is at 0 K, and isn't limited by the hot gas.", "The remaining notes are on the crystal's structure and ground state.", "r²SCAN binds monovalent Cu in halides too weakly against divalent Cu and the metal, by 0.3 to 0.5 eV for each Cu atom in our tests against measurement. So it makes the real CuCl, CuBr and CuI unstable, and halides with less Cu too stable.", "r²SCAN+rVV10 puts Cu's and Ag's filled d levels too high, so such a compound's gap is typically 0.6 to 1.1 eV too narrow, and can close."], "structure": {"cell": {"a": 9.883, "b": 4.264, "c": 9.631}, "sites": [["Cu", "4i", 0.1109, 0, 0.279], ["Hg", "2b", 0, 0.5, 0], ["Hg", "2f", 0.25, 0.5, 0.7152], ["Se", "4j", -0.004, 0.5, 0.7399], ["Br", "2e", 0.25, 0, 0.0486], ["Br", "2e", 0.25, 0, 0.4878]], "relaxed_in": "r²SCAN+rVV10", "starting_structure": "a measured one from the Crystallography Open Database"}, "values": {"host_band_gap_eV": 1.82, "p_type_limit_above_valence_band_eV": 0.32, "n_type_limit_below_conduction_band_eV": 0.89, "growth_for_these_limits": "the only one that competing phases leave"}, "ground_state": {"method": "r²SCAN+rVV10", "program": "our DFT code", "energy_above_hull_meV_per_atom": 23, "magnetic_order": "none"}, "notes_on_the_results": {"notes": ["Aligned by the mean electrostatic potential, HSE06's valence-band top lies 0.74 eV below r²SCAN+rVV10's, and its conduction-band bottom 0.21 eV above r²SCAN+rVV10's, whose gap is 0.86 eV with the supercell's settings. These values leave out spin–orbit coupling, which hardly changes the ground state's gap. The chemical potentials are bounded by the crystal's competing phases, calculated in our DFT code with r²SCAN+rVV10 at 0 K. Any lower form of its own formula is ignored. These energies put the crystal 23 meV per atom above its competing phases of other formulas, which is within the functional's error, so it is taken as level with them, which narrows the chemical potentials' range or fixes them.", "p-type limit: 0.32 eV, counted from the valence-band top into the gap. With the Fermi level there, Hg on Cu (+) costs nothing. This is with chemical potentials, counted from the elements at 0 K, of −0.03 eV for Cu, −0.30 eV for Hg, −0.41 eV for Se and −0.69 eV for Br, in equilibrium with solid Cu₃Br₄ from OQMD, solid HgBr from the Materials Project, solid Cu₃Se₂ from the Materials Project and solid Hg₃Se₂Br₂ from the Materials Project. The limit depends on how stable solid Cu₃Br₄ really is, for which only a predicted structure was used.", "In that growth, with the Fermi level at the valence-band top, the formation energies, in the order in which the donors would pin it, are −0.32 eV for Hg on Cu (+), −0.14 eV for interstitial Hg (2+), −0.04 eV for interstitial Cu (+), 0.11 eV for Br on Se (+), 0.16 eV for Hg on Br (+), 0.60 eV for Hg on Se (2+), 0.33 eV for the Br vacancy (+), 0.71 eV for Cu on Br (2+), 0.52 eV for interstitial Hg (+, spin 1/2), 0.75 eV for Cu on Se (+), 1.59 eV for Hg on Se (+, spin 1/2), 2.43 eV for Se on Cu (+) and 2.70 eV for interstitial Br (+). Hg on Cu (+) has 2 Se at 2.57 Å and 1 Br at 2.75 Å, where Cu had 2 Se at 2.39 Å, 2 Br at 2.44 to 2.61 Å and 1 Cu at 2.75 Å (of which 1 Cu is now 3.27 Å away and 1 Br is now 3.27 Å away), and lies 0.7 Å off the site.", "n-type limit: 0.89 eV, counted from the conduction-band bottom into the gap. With the Fermi level there, the Cu vacancy (−) costs nothing. This is in the same growth. The limit depends on how stable solid Cu₃Br₄ really is, for which only a predicted structure was used.", "In that growth, with the Fermi level at the conduction-band bottom, the formation energies, in the order in which the acceptors would pin it, are −0.89 eV for the Cu vacancy (−), −0.62 eV for Cu on Hg (−), −0.75 eV for the Hg vacancy (2−), −0.23 eV for Se on Br (−), 0.45 eV for Br on Cu (2−), 0.47 eV for the Se vacancy (2−), 0.28 eV for Br on Hg (−), 0.43 eV for the Br vacancy (−), 2.16 eV for Cu on Br (4−), 1.09 eV for Hg on Se (2−), 1.72 eV for Hg on Br (3−), 0.64 eV for the Hg vacancy (−, spin 1/2), 1.92 eV for Cu on Br (3−, spin 1/2), 1.45 eV for interstitial Se (2−), 0.79 eV for Br on Cu (−, spin 1/2), 1.70 eV for Cu on Br (2−), 1.71 eV for Hg on Br (2−, spin 1/2), 0.86 eV for the Se vacancy (−, spin 1/2), 1.17 eV for Hg on Br (−), 1.31 eV for interstitial Br (−), 1.38 eV for Cu on Se (−), 1.43 eV for Hg on Se (−, spin 1/2), 1.54 eV for interstitial Se (−, spin 1/2) and 1.96 eV for Cu on Br (−, spin 1/2). Where a defect costs more at a greater charge, by these energies it never takes that charge with the Fermi level in the gap. For a lower form of Br on Cu (2−), Br on Cu (4−), Br on Hg (3−), a lower form of Cu on Br (4−), Cu on Se (3−), a lower form of Hg on Br (3−) and Hg on Se (4−) there is only a rough estimate from PBEsol, by which each would pin the Fermi level later. Around the Cu vacancy (−), its 2 nearest Se (at first 2.39 Å away) move about 0.1 Å inwards, its 2 nearest Br (at first 2.44 to 2.61 Å away) move by up to 0.1 Å outwards and 0.1 Å inwards, and its nearest Cu (at first 2.75 Å away) moves by under 0.05 Å on average.", "The Se vacancy (2+), the Se vacancy (+), Br on Cu (2+), Br on Cu (+), Br on Hg (+), Se on Cu (3+), Se on Cu (2+), Se on Hg (4+), Se on Hg (2+), Se on Hg (3+), Se on Hg (+), Cu on Br (4+), Cu on Br (+), Cu on Br (3+), Cu on Se (3+), Cu on Se (2+), Hg on Br (3+), Hg on Br (2+), Hg on Se (4+) and Hg on Se (3+) are left out, since each doesn't hold that charge here, and takes electrons from the valence band or from distant atoms. Whether a defect holds a charge was tested only in PBEsol or r²SCAN, so a state that is left out might be held with the Fermi level between r²SCAN's band edge and HSE06's. The p-type limit lies beyond r²SCAN's own band edge, so such a state could pin the Fermi level sooner. A hole or an electron in a wide orbital that is made of a band's own states is taken to move with that band's edge from r²SCAN to HSE06. The formation energies above include that change, which is 1.48 eV for interstitial Br (+), 1.48 eV for Se on Cu (+), 0.74 eV for Hg on Se (+, spin 1/2), 0.74 eV for the Hg vacancy (−, spin 1/2) and 0.21 eV for Hg on Br (2−, spin 1/2)."]}, "run_times": {"this_property": ["Our DFT code, r²SCAN single point, 2 runs (16 atoms): 16 s (24 k-points) and 31 s (108 k-points) on 4 vCPUs (AMD EPYC).", "Our DFT code, r²SCAN single point with band energies (16 atoms, 72 k-points, bands at 81 k-points): 34 s on 16 vCPUs (AMD EPYC).", "Our DFT code, r²SCAN single point with band energies (16 atoms, 72 k-points, bands at 4 k-points): 26 s on 4 vCPUs (AMD EPYC).", "Our DFT code, HSE06 single point with band energies (16 atoms, 63 k-points, bands at 2 k-points): 2.1 min on 32 vCPUs (AMD EPYC).", "Our DFT code, r²SCAN single point with band energies (16 atoms, 63 k-points, bands at 4 k-points): 15 s on 4 vCPUs (AMD EPYC).", "Our DFT code, r²SCAN DFPT Γ-point phonons, permittivity and Born charges with their ground state (16 atoms, 72 k-points, further k-points of its own for the field's response): 3.1 min on 16 vCPUs (AMD EPYC).", "pydefect, finite-size charge corrections, 160 runs: 1 to 4 s each on 4 vCPUs, summing to 6.3 min.", "Its runs, timed or not, include those on the perfect crystal, and any on an element, but not those behind its hull of competing phases."]}}